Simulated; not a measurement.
{"formula": "CrGe", "space_group": "P2_13", "property": "dilute substitutional solute", "of": {"solute": "Ta"}, "method": {"name": "r²SCAN supercell, relaxed in a fixed cell and corrected for its strain", "program": "dft", "known_error": "In pure non-magnetic metals, plain r²SCAN missed 22 measured heats of solution by 0.13 eV on average and up to 0.5, 32 changes of volume by 0.6 Å³ and up to 3.8, with transition metals' the worst, and 18 bindings with a vacancy by 0.07 eV and up to 0.2, and all three heats at saturation were 0.3 to 0.7 eV too high; no compound was checked; no magnet was checked in this functional."}, "notes": ["One atom of Ta took the place of one of Cr or Ge in an antiferromagnetic supercell of 64 atoms that repeats every 9.8 Å, and the atoms were relaxed in the fixed cell. Each of two unlike sites was calculated.", "The remaining notes are on the crystal's structure and ground state.", "r²SCAN puts the magnetic metals Cr, Fe and Co too low in energy beside many of their compounds, so one that has been made can seem unstable, most of all where that element is among its competing phases.", "A non-collinear magnetic order, of which none was calculated, may be lower.", "r²SCAN can give a metal moments that are too large, or that the real one lacks, and can choose the wrong order.", "r²SCAN's large moments on Cr made several metals' volumes over 5% too large in our tests."], "caution": "The crystal's structure or ground state is in some doubt; see the notes after the results.", "values": {"replaces": "Cr", "heat_of_solution_from_its_element_eV": -0.42, "chemical_potential_of_the_replaced_atom_for_that_heat_from_its_element_eV": -0.02, "heat_of_solution_at_saturation_eV": 0.25, "change_of_volume_Å3_per_solute_atom": 4.6, "solute_moment_μB": 0.1}, "structure": {"cell": {"a": 4.895}, "sites": [["Cr", "4a", 0.1128, 0.1128, 0.1128], ["Ge", "4a", 0.4039, 0.4039, 0.4039]], "relaxed_in": "r²SCAN", "starting_structure": "a calculated one from the Materials Project"}, "ground_state": {"method": "r²SCAN", "program": "dft", "energy_above_hull_meV_per_atom": 69, "magnetic_order": "antiferromagnetic"}, "notes_on_the_results": {"notes": ["Its heat of solution on Cr is −0.42 eV, counted from bcc Ta (space group Im-3m), so dissolving it gives off heat. By these energies the host lies above a mixture of other phases, and so can't grow in equilibrium. The conditions that those would set stand in for its growth, with a chemical potential, counted from the element at 0 K, of −0.02 eV for Cr. The heat would be 0.58 eV on Ge. At saturation the heat on Cr is 0.25 eV, with chemical potentials, counted from the elements at 0 K, of −0.67 eV for Ta and −0.02 eV for Cr, in equilibrium with solid Cr₅Ge₃ from the Materials Project and solid Ta₅Ge₃ from our own calculations. That heat depends on how stable solid Ta₅Ge₃ really is, for which only a predicted structure was used. The higher the heat at saturation, the less dissolves. The host lies 69 meV per atom above its competing phases of other formulas, and is taken as level with them for the chemical potentials, which is a convention: setting them by the host and some of those phases could move a heat by many times that much.", "With the Ta on Cr, relaxing moves the nearest atoms: 7 Ge by 0.04 Å outwards on average; 2 Cr by under 0.01 Å. The Ta ends 0.03 Å off the site, and as nearest neighbours has 7 Ge at 2.55 to 2.79 Å and 5 Cr at 2.96 to 3.05 Å. By the cell's stress and the host's bulk modulus, each atom of Ta would swell the crystal by 4.6 Å³, or 32% of a mean atom's volume. The Ta has a moment of 0.12 μB. A real solute's may fluctuate or be screened, which this calculation can't show, and its size and heat depend on it. The cell has a net moment of 0.99 μB, against the solute's.", "On Ge the Ta would change the volume by −0.7 Å³, has a moment of 0.14 μB, and has 7 Cr at 2.57 to 2.89 Å and 5 Ge at 2.76 to 2.92 Å.", "No site between the atoms was calculated. Each cell was relaxed again after the Ta had been pushed 0.3 Å off its place, so that no symmetry could hold it. That gained no more than 0.02 eV. A lower form may still have been missed. Zero-point motion and the entropy of vibrations are left out.", "The remaining notes are on the crystal's structure and ground state.", "In its magnetic order, a distortion strains the crystal by up to 0.4% and shifts atoms by up to 0.07 Å, which is averaged out in the structure that is given."]}, "run_times": {"this_property": ["Choice of a supercell: 3 s on 16 vCPUs (Intel Xeon).", "r²SCAN single point (8 atoms, 1,536 k-points, spin-polarised): 58 s on 16 vCPUs (AMD EPYC).", "r²SCAN single point, 8 runs (spin-polarised): from 46 s (8 atoms, 1,536 k-points) to 21 min (64 atoms, 192 k-points) on 16 vCPUs (AMD EPYC), summing to 45 min.", "r²SCAN relaxation in a fixed cell, 6 runs (64 atoms, 3×3×3 k-mesh, spin-polarised): from 4.0 min (5 steps) to 13 min (13 steps) on 16 vCPUs (AMD EPYC), summing to 42 min.", "Together these used 23 vCPU-hours.", "Its runs, timed or not, include those on the perfect crystal, but not any shared ones behind its elements' energies and its competing phases."]}}